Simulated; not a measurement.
{"formula": "MgZn2Te3", "space_group": "Cc", "property": "point defect", "of": {"defect": "Mg on Zn's site", "site": ["Zn", "4a", 0.0005, 0.2537, 0.4993]}, "method": {"name": "DD-RSH-CAM supercell at one k-point, with the atoms held where r²SCAN+rVV10 left them after a search in PBEsol, and corrected for its size", "program": "VASP 6.6.1, with our DFT code for the band gap and the permittivities, and pydefect 0.10.1 for the correction", "known_error": "This sort of defect wasn't checked systematically, but donors' levels deeper than 0.1 eV were 0.4 eV from measured ones on average, and anion vacancies' 0.2 eV."}, "notes": ["Charges from +2 to −2 were calculated, in a supercell of 48 atoms whose images lie 11.6 Å apart. There, at one mean-value k-point, away from Γ, VASP relaxed 16 defect structures with PBEsol, and then, with r²SCAN+rVV10, the best at each charge that the defect held. A relaxation stops, often at its first step in the second functional, once it is predicted to gain under 4 meV more in the first or 8 meV in the second, and that gain is counted. One that runs out of steps may have up to 50 meV left. The size correction (after Kumagai and Oba) uses a static permittivity of 9.2 to 9.3 by axis. Of two sites it is on the one that is lowest at a charge of 0, by 0.02 eV in PBEsol. Its other charges were started only there, and on another site its levels may differ.", "An electron that might trap itself beside it wasn't sought. Only the nearest neighbours are listed, so longer bonds may be left out.", "The remaining notes are on the crystal's structure and ground state.", "The gap in r²SCAN+rVV10 is typically 20 to 30% too narrow, by our tests.", "With spin–orbit coupling a gap in r²SCAN+rVV10 is usually too narrow, so it needn't be nearer the real one than the gap without."], "structure": {"cell": {"a": 7.594, "b": 13.187, "c": 7.57, "beta": 109.24}, "sites": [["Mg", "4a", 0, 0.0854, 0], ["Zn", "4a", 0.0005, 0.2537, 0.4993], ["Zn", "4a", 0.0011, 0.417, -0.0005], ["Te", "4a", 0.3681, 0.4094, 0.1139], ["Te", "4a", 0.3702, 0.2424, 0.6284], ["Te", "4a", 0.3875, 0.082, 0.1295]], "relaxed_in": "r²SCAN+rVV10", "starting_structure": "a calculated one from the Alexandria database"}, "values": {"host_band_gap_eV": 3.13, "stable_charges": [0], "transition_levels": []}, "ground_state": {"method": "r²SCAN+rVV10", "program": "our DFT code", "energy_above_hull_meV_per_atom": 15, "magnetic_order": "none"}, "notes_on_the_results": {"notes": ["VASP then ran DD-RSH-CAM on one of the defect's structures and on the perfect cell, with the atoms held. Those are the states that were stable in r²SCAN or might become so, and the hybrid hasn't tested any other charge. The valence-band top is the perfect cell's highest level, moved by r²SCAN's step from its k-point to the true top, and the gap of 3.1 eV is DD-RSH-CAM's by our DFT code. These values leave out spin–orbit coupling, which narrows the ground state's gap by 0.25 eV. DD-RSH-CAM's share of exact exchange falls from 100% at short range to 15% at long range, which is the inverse of the crystal's electronic permittivity, and is half way between at 0.4 Å.", "The defect is neutral at every Fermi level, with no level found in the gap. No positive state was found to be stable in the gap. No negative state was found to be stable in the gap.", "Counting from the valence-band top, the study from r²SCAN+rVV10's energies, in HSE06's gap of 2.6 eV, has no level in the gap.", "At a charge of 0, it has 4 Te at 2.77 Å, where Zn had 4 Te at 2.65 Å."]}, "run_times": {"this_property": ["Our DFT code, r²SCAN DFPT permittivity and Born charges with their ground state (12 atoms, 36 k-points, 108-point k-mesh for the density and further k-points of its own for the field's response): 10 min on 4 vCPUs (Intel Xeon 6975P-C).", "Our DFT code, RPA@r²SCAN dielectric matrix at one q-point with its ground state (12 atoms, 1 k-point, 1,493 empty bands, 150 eV screening cutoff): 29 s on 16 vCPUs (AMD EPYC).", "Our DFT code, DD-RSH-CAM single point (12 atoms, 3×3×3 k-mesh): 1.9 min on 16 vCPUs (AMD EPYC).", "Our DFT code, DD-RSH-CAM's screened stand-in single point with band energies (12 atoms, 3×3×3 k-mesh, bands at 3 k-points): 2.5 min on 16 vCPUs (AMD EPYC).", "Our DFT code, r²SCAN single point, 2 runs (12 atoms): 14 s (3×3×3 k-mesh) and 23 s (5×5×5 k-mesh) on 4 vCPUs.", "Our DFT code, r²SCAN single point with band energies, 3 runs (12 atoms): from 13 s (3×3×3 k-mesh, bands at 5 k-points) to 76 s (4×4×4 k-mesh, bands at 4 k-points) on 4 vCPUs, summing to 1.9 min.", "Our DFT code, HSE06 single point with band energies (12 atoms, 3×3×3 k-mesh, bands at 3 k-points): 2.2 min on 16 vCPUs (AMD EPYC).", "Our DFT code, r²SCAN DFPT Γ-point phonons, permittivity and Born charges with their ground state (12 atoms, 36 k-points, 6×6×6 k-mesh for the density and further k-points of its own for the field's response): 9 s on one H100 GPU.", "pydefect, finite-size charge corrections, 12 runs: 2 to 3 s each on 4 vCPUs (AMD EPYC), summing to 25 s.", "Its runs, timed or not, include those on the perfect crystal, and the semilocal search for the defect's structures."]}}